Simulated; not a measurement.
{"series": "Core levels after adsorption of the compounds M(NEtMe)4 on bare C54-TiSi₂(001)", "what_changes": "the central atom M", "about": "These values are gathered from the members' own records, and the series may have further members that aren't given here. A pair of members is compared in the methods that have both. The methods disagree on it if two put it in opposite orders, each by more than any stated margin, and it's otherwise too close to tell if one is within that margin. Signs are counted likewise. A percentage is null where the mean size is within the margin. Agreement between methods doesn't show that they're right.", "quantities": [{"quantity": "shift of the named atom's line from the free molecule's, in eV", "methods_and_checks": ["Plane-wave PAW DFT in VASP 6.6.1, as the difference of total energies with and without a core hole, corrected on a surface for the hole's periodic images. Each functional takes the same structure, which r²SCAN+rVV10 in our DFT code relaxed, mostly from a learned potential's proposal. Each element's binding energies are tied to one measured line, so the functionals' agreement on their size shows little, and it's their changes between members that test them. The runs have a frozen core, and on our test molecules r²SCAN's 2p shifts of Al, Si, P and S were on average 6 to 7% larger than all-electron PySCF's, by up to 0.6 eV, and some metals' were off by as large a share or more. A small shift whose initial- and final-state parts nearly cancel can be off by a larger one. A member with unlike atoms of an element gives the sort that its note names. Unless the quantity names an element, that atom can be of another element from one member to the next, as the one that binds comes first. Outside metals each face has its own zero, its vacuum level, so a change of binding energy between faces includes that of their potentials, and spectra wouldn't show it as it stands. Members can differ in their site and coverage, and their own records have the known errors."], "members": [{"member": "Zr(NEtMe)4", "note": "3d5/2 of Zr in Zr(NEtMe)4, bonded to 4 N, and to 2 Si of the surface; counted from free Zr(NEtMe)4's Zr bonded to 4 N; its sort is unchecked against measurements", "r²SCAN": -1.29, "RPBE": -1.33, "PBEsol": -1.16}, {"member": "Hf(NEtMe)4", "note": "4f7/2 of Hf in Hf(NEtMe)4, bonded to 4 N, and to 2 Si of the surface; counted from free Hf(NEtMe)4's Hf bonded to 4 N; its sort is unchecked against measurements", "r²SCAN": -1.07, "RPBE": -1.11, "PBEsol": -0.97}], "agreement": {"margin": 0.1, "all methods": {"on_each_member's_sign": {"agree": 2, "disagree": 0}, "on_each_pair's_order": {"agree": 1, "disagree": 0}}, "RPBE against r²SCAN": {"on_each_member's_sign": {"agree": 2, "disagree": 0}, "on_each_pair's_order": {"agree": 1, "disagree": 0}, "mean_difference": -0.04, "mean_absolute_difference_as_percent_of_the_mean_size": 3.4, "mean_absolute_difference_in_changes_between_members_as_percent_of_their_mean_size": 0.0}, "PBEsol against r²SCAN": {"on_each_member's_sign": {"agree": 2, "disagree": 0}, "on_each_pair's_order": {"agree": 1, "disagree": 0}, "mean_difference": 0.115, "mean_absolute_difference_as_percent_of_the_mean_size": 9.7, "mean_absolute_difference_in_changes_between_members_as_percent_of_their_mean_size": 13.6}}}, {"quantity": "N 1s binding energy from the Fermi level, in eV", "methods_and_checks": ["Plane-wave PAW DFT in VASP 6.6.1, as the difference of total energies with and without a core hole, corrected on a surface for the hole's periodic images. Each functional takes the same structure, which r²SCAN+rVV10 in our DFT code relaxed, mostly from a learned potential's proposal. Each element's binding energies are tied to one measured line, so the functionals' agreement on their size shows little, and it's their changes between members that test them. The runs have a frozen core, and on our test molecules r²SCAN's 2p shifts of Al, Si, P and S were on average 6 to 7% larger than all-electron PySCF's, by up to 0.6 eV, and some metals' were off by as large a share or more. A small shift whose initial- and final-state parts nearly cancel can be off by a larger one. A member with unlike atoms of an element gives the sort that its note names. Unless the quantity names an element, that atom can be of another element from one member to the next, as the one that binds comes first. Outside metals each face has its own zero, its vacuum level, so a change of binding energy between faces includes that of their potentials, and spectra wouldn't show it as it stands. Members can differ in their site and coverage, and their own records have the known errors."], "members": [{"member": "Zr(NEtMe)4", "note": "1s of N in Zr(NEtMe)4, bonded to 2 C and Zr, and to Ti of the surface; its sort is unchecked against measurements", "r²SCAN": 397.95, "RPBE": 397.95, "PBEsol": 398.11}, {"member": "Hf(NEtMe)4", "note": "1s of N in Hf(NEtMe)4, bonded to 2 C and Hf, and to Ti of the surface; its sort is unchecked against measurements", "r²SCAN": 398.02, "RPBE": 398.02, "PBEsol": 398.18}], "agreement": {"margin": 0.1, "all methods": {"on_each_member's_sign": {"agree": 2, "disagree": 0}, "on_each_pair's_order": {"agree": 0, "disagree": 0, "too_close_to_tell": 1}}, "RPBE against r²SCAN": {"on_each_member's_sign": {"agree": 2, "disagree": 0}, "on_each_pair's_order": {"agree": 0, "disagree": 0, "too_close_to_tell": 1}, "mean_difference": 0.0, "mean_absolute_difference_as_percent_of_the_mean_size": 0.0, "mean_absolute_difference_in_changes_between_members_as_percent_of_their_mean_size": null}, "PBEsol against r²SCAN": {"on_each_member's_sign": {"agree": 2, "disagree": 0}, "on_each_pair's_order": {"agree": 0, "disagree": 0, "too_close_to_tell": 1}, "mean_difference": 0.16, "mean_absolute_difference_as_percent_of_the_mean_size": 0.0, "mean_absolute_difference_in_changes_between_members_as_percent_of_their_mean_size": null}}}, {"quantity": "C 1s binding energy from the Fermi level, in eV", "methods_and_checks": ["Plane-wave PAW DFT in VASP 6.6.1, as the difference of total energies with and without a core hole, corrected on a surface for the hole's periodic images. Each functional takes the same structure, which r²SCAN+rVV10 in our DFT code relaxed, mostly from a learned potential's proposal. Each element's binding energies are tied to one measured line, so the functionals' agreement on their size shows little, and it's their changes between members that test them. The runs have a frozen core, and on our test molecules r²SCAN's 2p shifts of Al, Si, P and S were on average 6 to 7% larger than all-electron PySCF's, by up to 0.6 eV, and some metals' were off by as large a share or more. A small shift whose initial- and final-state parts nearly cancel can be off by a larger one. A member with unlike atoms of an element gives the sort that its note names. Unless the quantity names an element, that atom can be of another element from one member to the next, as the one that binds comes first. Outside metals each face has its own zero, its vacuum level, so a change of binding energy between faces includes that of their potentials, and spectra wouldn't show it as it stands. Members can differ in their site and coverage, and their own records have the known errors."], "members": [{"member": "Zr(NEtMe)4", "note": "1s of C in Zr(NEtMe)4, bonded to 3 H and C, and to Ti of the surface; its sort is unchecked against measurements", "r²SCAN": 285.16, "RPBE": 285.12, "PBEsol": 285.11}, {"member": "Hf(NEtMe)4", "note": "1s of C in Hf(NEtMe)4, bonded to 3 H and C, and to Ti of the surface; its sort is unchecked against measurements", "r²SCAN": 285.15, "RPBE": 285.12, "PBEsol": 285.11}], "agreement": {"margin": 0.1, "all methods": {"on_each_member's_sign": {"agree": 2, "disagree": 0}, "on_each_pair's_order": {"agree": 0, "disagree": 0, "too_close_to_tell": 1}}, "RPBE against r²SCAN": {"on_each_member's_sign": {"agree": 2, "disagree": 0}, "on_each_pair's_order": {"agree": 0, "disagree": 0, "too_close_to_tell": 1}, "mean_difference": -0.035, "mean_absolute_difference_as_percent_of_the_mean_size": 0.0, "mean_absolute_difference_in_changes_between_members_as_percent_of_their_mean_size": null}, "PBEsol against r²SCAN": {"on_each_member's_sign": {"agree": 2, "disagree": 0}, "on_each_pair's_order": {"agree": 0, "disagree": 0, "too_close_to_tell": 1}, "mean_difference": -0.045, "mean_absolute_difference_as_percent_of_the_mean_size": 0.0, "mean_absolute_difference_in_changes_between_members_as_percent_of_their_mean_size": null}}}, {"quantity": "shift from the substrate's own line, of a surface atom that the species has changed, in eV", "methods_and_checks": ["Plane-wave PAW DFT in VASP 6.6.1, as the difference of total energies with and without a core hole, corrected on a surface for the hole's periodic images. Each functional takes the same structure, which r²SCAN+rVV10 in our DFT code relaxed, mostly from a learned potential's proposal. Each element's binding energies are tied to one measured line, so the functionals' agreement on their size shows little, and it's their changes between members that test them. The runs have a frozen core, and on our test molecules r²SCAN's 2p shifts of Al, Si, P and S were on average 6 to 7% larger than all-electron PySCF's, by up to 0.6 eV, and some metals' were off by as large a share or more. A small shift whose initial- and final-state parts nearly cancel can be off by a larger one. A member with unlike atoms of an element gives the sort that its note names. Unless the quantity names an element, that atom can be of another element from one member to the next, as the one that binds comes first. Outside metals each face has its own zero, its vacuum level, so a change of binding energy between faces includes that of their potentials, and spectra wouldn't show it as it stands. Members can differ in their site and coverage, and their own records have the known errors."], "members": [{"member": "Zr(NEtMe)4", "note": "2p3/2 of surface Ti bonded to 7 Si, and to N of the species; its sort is unchecked against measurements", "r²SCAN": 0.72, "RPBE": 0.67, "PBEsol": 0.67}, {"member": "Hf(NEtMe)4", "note": "2p3/2 of surface Ti bonded to 7 Si, and to N of the species; its sort is unchecked against measurements", "r²SCAN": 0.72, "RPBE": 0.66, "PBEsol": 0.66}], "agreement": {"margin": 0.1, "all methods": {"on_each_member's_sign": {"agree": 2, "disagree": 0}, "on_each_pair's_order": {"agree": 0, "disagree": 0, "too_close_to_tell": 1}}, "RPBE against r²SCAN": {"on_each_member's_sign": {"agree": 2, "disagree": 0}, "on_each_pair's_order": {"agree": 0, "disagree": 0, "too_close_to_tell": 1}, "mean_difference": -0.055, "mean_absolute_difference_as_percent_of_the_mean_size": 7.6, "mean_absolute_difference_in_changes_between_members_as_percent_of_their_mean_size": null}, "PBEsol against r²SCAN": {"on_each_member's_sign": {"agree": 2, "disagree": 0}, "on_each_pair's_order": {"agree": 0, "disagree": 0, "too_close_to_tell": 1}, "mean_difference": -0.055, "mean_absolute_difference_as_percent_of_the_mean_size": 7.6, "mean_absolute_difference_in_changes_between_members_as_percent_of_their_mean_size": null}}}]}